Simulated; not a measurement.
{"formula": "BaSrSb4", "space_group": "Pm", "property": "optical response and colour of a metal", "method": {"name": "r²SCAN+rVV10", "program": "dft", "known_error": "In our tests on 21 metals, its reflectance near 633 nm missed the measured one by 4 percentage points in the median, but by 19 to 28 in copper, TiN and AuAl₂, and in an earlier test by 38 in VN."}, "notes": ["The spectrum is that of independent particles, without local fields or spin–orbit coupling. The free electrons' damping isn't calculated, but taken as 0.1 eV. The transitions between bands are smeared by 0.1 eV, and their lifetimes, which would smooth peaks and dips, are left out.", "A reflectance is a flat surface's at normal incidence, and the colour is that of its mirror reflection in daylight. They and ε are means over polarisations. The film is free-standing and has that mean ε, and the sunlight is AM1.5G. The sphere is far smaller than the wavelength, and a value for a range is a mean over photon energy. The dip is the lowest clear local minimum from 390 to 750 nm, and its place is only rough."], "caution": "The crystal's structure or ground state is in some doubt; see the notes after the results.", "values": {"unscreened_plasma_energy_of_free_electrons_eV": null, "polarisation_of_plasmon_and_onset": "none, as they are those of the mean ε", "lowest_plasmon_eV": null, "interband_onset_eV": null, "reflectance_percent": {"450 nm": 49, "550 nm": 44, "633 nm": 43, "650 nm": 43}, "permittivity_at_633_nm": {"ε1": 9.7, "ε2": 14}, "dip_in_reflectance": {"wavelength_nm": 610, "reflectance_percent": 43}, "interband_ε2": {"0.5 eV": 11, "0.75 eV": 8.1, "1 eV": 9.3, "1.25 eV": 18, "1.5 eV": 17, "2 eV": 14, "3 eV": 15, "5 eV": 7.9}, "colour_CIELAB": {"L*": 72, "a*": 0, "b*": -5, "C*": 5}, "sunlight_absorbed_by_an_opaque_piece_percent": 55, "daylight_through_a_10_nm_film_percent": 28, "width_of_hyperbolic_range_eV": 0.0, "absorption_of_a_small_sphere_in_water_um2_per_um3": {"400 to 700 nm": 11, "700 to 1350 nm": 3.4}, "mean_interband_ε2_from_800_to_2500_nm": 13}, "structure": {"cell": {"a": 5.012, "b": 4.352, "c": 9.418, "beta": 101.32}, "sites": [["Ba", "1a", 0, 0, 0], ["Sr", "1b", 0.183, 0.5, 0.4295], ["Sb", "1a", 0.4063, 0, 0.726], ["Sb", "1a", 0.6508, 0, 0.3387], ["Sb", "1b", 0.5478, 0.5, 0.1279], ["Sb", "1b", 0.7682, 0.5, 0.6864]], "relaxed_in": "r²SCAN+rVV10", "starting_structure": "a calculated one from the Open Quantum Materials Database"}, "ground_state": {"method": "r²SCAN+rVV10", "program": "dft", "energy_above_hull_meV_per_atom": 3, "magnetic_order": "none"}, "notes_on_the_results": {"notes": ["In this method it is a semimetal, whose few free carriers depend on how the Fermi level is smeared. Their plasma energy comes out about 0.7 eV (0.9 along b, 0.7 along a and 0.4 perpendicular to the ab plane), which is too rough to count as a value, and the plasmon gets none either.", "Up to 8 eV, the mean ε₂ of the transitions between bands has local peaks of 19 at 1.4 eV and 19 at 2.7 eV. It is already over 1 at 0.3 eV, the lowest energy that is looked at, so no onset is given.", "At 633 nm, by axis, ε is 7.1 + 23i along b, 8.4 + 12i at 8° from c and 14 + 8.3i nearly perpendicular to the bc plane. Depending on the polarisation, the reflectance runs from 37 to 52%, a contrast of 15 points.", "The absorption of a small sphere of it in water has no strong, clear peak between 0.5 and 5 eV, but rises to 68 μm² per μm³ by 5 eV. The sphere's plasmon needs ε₁ near −3.5 and a small ε₂.", "From 2.79 eV to 4.70 eV, ε₁ is negative for one polarisation and positive for another. But to count as hyperbolic it has to be larger in size than ε₂ in both, and no such range is 0.05 eV wide. Within that stretch it comes nearest at 3.76 eV, where ε is −5.9 + 13i along b and 3.6 + 9.9i at 33° from a.", "The remaining notes are on the crystal's structure and ground state.", "The ground state's bands, in r²SCAN+rVV10, touch or overlap only slightly, and that functional can close a real gap."]}, "run_times": {"this_property": ["r²SCAN+rVV10 single point with independent-particle optics (6 atoms, 320 k-points, 104 bands, k·p interpolation between the k-points): 2.6 min on 4 vCPUs (AMD EPYC)."]}}